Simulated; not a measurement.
{"formula": "BaZn2As2", "space_group": "Pnma", "property": "shifts of the vibrations at Γ with pressure", "method": {"name": "harmonic modes at Γ, from force constants by perturbation theory in r²SCAN, in cells with 2% less and more volume, with the shape and atoms relaxed", "program": "The DFT code, with our own scripts for the modes and their slopes", "known_error": "In our tests on 14 insulators without moments, half of 62 measured slopes, all under 10 cm⁻¹ per GPa, were met within 0.4, and nine in ten within 1.1."}, "notes": ["A Grüneisen parameter is −d ln ν/d ln V, and a slope is that times the frequency over the bulk modulus, both at zero pressure and 0 K.", "Under 50 cm⁻¹ neither a Grüneisen parameter nor a slope counts as a value, since a small error in the forces can change them much.", "In our tests, two codes' Grüneisen parameters differed by up to 0.15 for lines above 170 cm⁻¹, and mostly by up to 0.4 for those from 90 to 150, and none under 90 was compared. For a line near 90 cm⁻¹ that pressure softens fast, they were −5.9 and −4.4.", "Polar modes are taken at their transverse frequencies."], "caution": "The crystal's structure or ground state is in some doubt; see the notes after the results.", "values": {"highest_mode_slope_cm-1_per_GPa": 6.0, "highest_mode_gruneisen_parameter": 1.55, "least_gruneisen_parameter_of_modes_from_50_cm-1": -0.1, "modes": [{"frequency_cm-1": 50, "symmetry": "Au", "allowed_in": "neither Raman nor infrared", "gruneisen_parameter": null, "slope_cm-1_per_GPa": null, "kinetic_energy_and_motion": "Ba 43%, Zn 32%, As 25%"}, {"frequency_cm-1": 57, "symmetry": "Ag", "allowed_in": "Raman", "gruneisen_parameter": 2.3, "slope_cm-1_per_GPa": 2.3, "kinetic_energy_and_motion": "Ba 65%, Zn 22%"}, {"frequency_cm-1": 57, "symmetry": "B1u", "allowed_in": "infrared", "gruneisen_parameter": 3.1, "slope_cm-1_per_GPa": 3.0, "kinetic_energy_and_motion": "Ba 77%"}, {"frequency_cm-1": 60, "symmetry": "B3g", "allowed_in": "Raman", "gruneisen_parameter": 1.4, "slope_cm-1_per_GPa": 1.4, "kinetic_energy_and_motion": "Ba 63%, As 20%, Zn 17%"}, {"frequency_cm-1": 62, "symmetry": "Ag", "allowed_in": "Raman", "gruneisen_parameter": 1.7, "slope_cm-1_per_GPa": 1.8, "kinetic_energy_and_motion": "Ba 81%"}, {"frequency_cm-1": 66, "symmetry": "B1g", "allowed_in": "Raman", "gruneisen_parameter": 1.8, "slope_cm-1_per_GPa": 2.0, "kinetic_energy_and_motion": "Ba 58%, As 24%, Zn 18%"}, {"frequency_cm-1": 67, "symmetry": "Au", "allowed_in": "neither Raman nor infrared", "gruneisen_parameter": 0.9, "slope_cm-1_per_GPa": 1.0, "kinetic_energy_and_motion": "Zn 50%, As 44%"}, {"frequency_cm-1": 69, "symmetry": "B1g", "allowed_in": "Raman", "gruneisen_parameter": -0.1, "slope_cm-1_per_GPa": -0.2, "kinetic_energy_and_motion": "As 45%, Zn 35%, Ba 20%"}, {"frequency_cm-1": 70, "symmetry": "B1u", "allowed_in": "infrared", "gruneisen_parameter": 1.1, "slope_cm-1_per_GPa": 1.3, "kinetic_energy_and_motion": "Zn 46%, As 45%"}, {"frequency_cm-1": 72, "symmetry": "B2u", "allowed_in": "infrared", "gruneisen_parameter": 0.8, "slope_cm-1_per_GPa": 0.9, "kinetic_energy_and_motion": "Zn 54%, As 35%"}, {"frequency_cm-1": 73, "symmetry": "B3g", "allowed_in": "Raman", "gruneisen_parameter": 0.3, "slope_cm-1_per_GPa": 0.3, "kinetic_energy_and_motion": "As 51%, Zn 49%"}, {"frequency_cm-1": 76, "symmetry": "B2g", "allowed_in": "Raman", "gruneisen_parameter": 1.9, "slope_cm-1_per_GPa": 2.5, "kinetic_energy_and_motion": "Ba 60%, As 23%, Zn 17%"}, {"frequency_cm-1": 76, "symmetry": "B3u", "allowed_in": "infrared", "gruneisen_parameter": 1.3, "slope_cm-1_per_GPa": 1.7, "kinetic_energy_and_motion": "Zn 36%, Ba 32%, As 32%"}, {"frequency_cm-1": 80, "symmetry": "B1g", "allowed_in": "Raman", "gruneisen_parameter": 0.8, "slope_cm-1_per_GPa": 1.1, "kinetic_energy_and_motion": "Zn 48%, As 32%, Ba 20%"}, {"frequency_cm-1": 81, "symmetry": "B3u", "allowed_in": "infrared", "gruneisen_parameter": 1.9, "slope_cm-1_per_GPa": 2.6, "kinetic_energy_and_motion": "Zn 41%, Ba 40%, As 20%"}, {"frequency_cm-1": 87, "symmetry": "Ag", "allowed_in": "Raman", "gruneisen_parameter": 0.9, "slope_cm-1_per_GPa": 1.4, "kinetic_energy_and_motion": "Zn 57%, As 36%"}, {"frequency_cm-1": 87, "symmetry": "B3u", "allowed_in": "infrared", "gruneisen_parameter": 2.3, "slope_cm-1_per_GPa": 3.4, "kinetic_energy_and_motion": "Ba 65%, Zn 18%, As 18%"}, {"frequency_cm-1": 87, "symmetry": "B3g", "allowed_in": "Raman", "gruneisen_parameter": 1.2, "slope_cm-1_per_GPa": 1.7, "kinetic_energy_and_motion": "Zn 38%, Ba 35%, As 27%"}, {"frequency_cm-1": 88, "symmetry": "Au", "allowed_in": "neither Raman nor infrared", "gruneisen_parameter": 1.6, "slope_cm-1_per_GPa": 2.4, "kinetic_energy_and_motion": "Ba 51%, Zn 31%, As 18%"}, {"frequency_cm-1": 91, "symmetry": "B2g", "allowed_in": "Raman", "gruneisen_parameter": 1.3, "slope_cm-1_per_GPa": 2.0, "kinetic_energy_and_motion": "Ba 46%, Zn 29%, As 26%"}, {"frequency_cm-1": 91, "symmetry": "B2u", "allowed_in": "infrared", "gruneisen_parameter": 1.8, "slope_cm-1_per_GPa": 2.8, "kinetic_energy_and_motion": "Ba 56%, Zn 26%, As 18%"}, {"frequency_cm-1": 95, "symmetry": "B2g", "allowed_in": "Raman", "gruneisen_parameter": 1.8, "slope_cm-1_per_GPa": 2.9, "kinetic_energy_and_motion": "Ba 64%, As 19%, Zn 17%"}, {"frequency_cm-1": 105, "symmetry": "Ag", "allowed_in": "Raman", "gruneisen_parameter": 1.0, "slope_cm-1_per_GPa": 1.8, "kinetic_energy_and_motion": "Zn 83%"}, {"frequency_cm-1": 106, "symmetry": "B2g", "allowed_in": "Raman", "gruneisen_parameter": 0.7, "slope_cm-1_per_GPa": 1.3, "kinetic_energy_and_motion": "Zn 80%"}, {"frequency_cm-1": 106, "symmetry": "B1u", "allowed_in": "infrared", "gruneisen_parameter": 1.7, "slope_cm-1_per_GPa": 3.1, "kinetic_energy_and_motion": "Ba 62%, As 20%, Zn 18%"}, {"frequency_cm-1": 107, "symmetry": "Ag", "allowed_in": "Raman", "gruneisen_parameter": 0.5, "slope_cm-1_per_GPa": 0.9, "kinetic_energy_and_motion": "As 56%, Ba 23%, Zn 21%"}, {"frequency_cm-1": 116, "symmetry": "B1u", "allowed_in": "infrared", "gruneisen_parameter": 1.4, "slope_cm-1_per_GPa": 2.8, "kinetic_energy_and_motion": "Zn 55%, As 44%"}, {"frequency_cm-1": 121, "symmetry": "B2g", "allowed_in": "Raman", "gruneisen_parameter": 1.1, "slope_cm-1_per_GPa": 2.2, "kinetic_energy_and_motion": "Zn 58%, As 36%"}, {"frequency_cm-1": 122, "symmetry": "B3u", "allowed_in": "infrared", "gruneisen_parameter": 1.4, "slope_cm-1_per_GPa": 2.8, "kinetic_energy_and_motion": "As 49%, Zn 33%, Ba 18%"}, {"frequency_cm-1": 131, "symmetry": "B2g", "allowed_in": "Raman", "gruneisen_parameter": 1.0, "slope_cm-1_per_GPa": 2.2, "kinetic_energy_and_motion": "Zn 49%, As 37%"}, {"frequency_cm-1": 138, "symmetry": "B3u", "allowed_in": "infrared", "gruneisen_parameter": 1.4, "slope_cm-1_per_GPa": 3.2, "kinetic_energy_and_motion": "As 56%, Zn 44%"}, {"frequency_cm-1": 142, "symmetry": "B1u", "allowed_in": "infrared", "gruneisen_parameter": 1.6, "slope_cm-1_per_GPa": 3.9, "kinetic_energy_and_motion": "Zn 56%, As 36%"}, {"frequency_cm-1": 153, "symmetry": "B2g", "allowed_in": "Raman", "gruneisen_parameter": 1.6, "slope_cm-1_per_GPa": 4.3, "kinetic_energy_and_motion": "Zn 62%, As 38%; stretches Zn–As"}, {"frequency_cm-1": 154, "symmetry": "Ag", "allowed_in": "Raman", "gruneisen_parameter": 1.5, "slope_cm-1_per_GPa": 3.9, "kinetic_energy_and_motion": "Zn 63%, As 29%; stretches Zn–As"}, {"frequency_cm-1": 161, "symmetry": "B1u", "allowed_in": "infrared", "gruneisen_parameter": 1.2, "slope_cm-1_per_GPa": 3.4, "kinetic_energy_and_motion": "Zn 57%, As 40%; stretches Zn–As"}, {"frequency_cm-1": 161, "symmetry": "B3u", "allowed_in": "infrared", "gruneisen_parameter": 1.3, "slope_cm-1_per_GPa": 3.6, "kinetic_energy_and_motion": "Zn 79%"}, {"frequency_cm-1": 166, "symmetry": "Ag", "allowed_in": "Raman", "gruneisen_parameter": 1.6, "slope_cm-1_per_GPa": 4.4, "kinetic_energy_and_motion": "Zn 49%, As 43%"}, {"frequency_cm-1": 169, "symmetry": "B1u", "allowed_in": "infrared", "gruneisen_parameter": 1.8, "slope_cm-1_per_GPa": 5.2, "kinetic_energy_and_motion": "As 62%, Zn 35%; stretches Zn–As"}, {"frequency_cm-1": 172, "symmetry": "B2g", "allowed_in": "Raman", "gruneisen_parameter": 1.34, "slope_cm-1_per_GPa": 3.9, "kinetic_energy_and_motion": "As 86%"}, {"frequency_cm-1": 175, "symmetry": "Ag", "allowed_in": "Raman", "gruneisen_parameter": 1.43, "slope_cm-1_per_GPa": 4.3, "kinetic_energy_and_motion": "Zn 52%, As 44%"}, {"frequency_cm-1": 176, "symmetry": "Au", "allowed_in": "neither Raman nor infrared", "gruneisen_parameter": 1.62, "slope_cm-1_per_GPa": 4.8, "kinetic_energy_and_motion": "As 58%, Zn 42%; stretches Zn–As"}, {"frequency_cm-1": 177, "symmetry": "B3u", "allowed_in": "infrared", "gruneisen_parameter": 1.96, "slope_cm-1_per_GPa": 5.9, "kinetic_energy_and_motion": "As 67%, Zn 32%; stretches Zn–As"}, {"frequency_cm-1": 177, "symmetry": "B2u", "allowed_in": "infrared", "gruneisen_parameter": 1.63, "slope_cm-1_per_GPa": 4.9, "kinetic_energy_and_motion": "As 57%, Zn 43%; stretches Zn–As"}, {"frequency_cm-1": 181, "symmetry": "B3g", "allowed_in": "Raman", "gruneisen_parameter": 1.84, "slope_cm-1_per_GPa": 5.7, "kinetic_energy_and_motion": "As 50%, Zn 50%; stretches Zn–As"}, {"frequency_cm-1": 181, "symmetry": "B1g", "allowed_in": "Raman", "gruneisen_parameter": 1.83, "slope_cm-1_per_GPa": 5.6, "kinetic_energy_and_motion": "Zn 51%, As 48%; stretches Zn–As"}, {"frequency_cm-1": 193, "symmetry": "B3u", "allowed_in": "infrared", "gruneisen_parameter": 1.58, "slope_cm-1_per_GPa": 5.2, "kinetic_energy_and_motion": "As 53%, Zn 46%; stretches Zn–As"}, {"frequency_cm-1": 199, "symmetry": "B1u", "allowed_in": "infrared", "gruneisen_parameter": 1.64, "slope_cm-1_per_GPa": 5.5, "kinetic_energy_and_motion": "As 56%, Zn 43%; stretches Zn–As"}, {"frequency_cm-1": 199, "symmetry": "Ag", "allowed_in": "Raman", "gruneisen_parameter": 1.64, "slope_cm-1_per_GPa": 5.5, "kinetic_energy_and_motion": "As 92%; stretches Zn–As"}, {"frequency_cm-1": 203, "symmetry": "B1u", "allowed_in": "infrared", "gruneisen_parameter": 1.48, "slope_cm-1_per_GPa": 5.1, "kinetic_energy_and_motion": "As 52%, Zn 44%; stretches Zn–As"}, {"frequency_cm-1": 205, "symmetry": "B3u", "allowed_in": "infrared", "gruneisen_parameter": 1.45, "slope_cm-1_per_GPa": 5.0, "kinetic_energy_and_motion": "As 59%, Zn 40%; stretches Zn–As"}, {"frequency_cm-1": 207, "symmetry": "B2u", "allowed_in": "infrared", "gruneisen_parameter": 1.85, "slope_cm-1_per_GPa": 6.5, "kinetic_energy_and_motion": "As 54%, Zn 46%; stretches Zn–As"}, {"frequency_cm-1": 207, "symmetry": "Au", "allowed_in": "neither Raman nor infrared", "gruneisen_parameter": 1.85, "slope_cm-1_per_GPa": 6.5, "kinetic_energy_and_motion": "As 55%, Zn 44%; stretches Zn–As"}, {"frequency_cm-1": 208, "symmetry": "B3g", "allowed_in": "Raman", "gruneisen_parameter": 1.96, "slope_cm-1_per_GPa": 6.9, "kinetic_energy_and_motion": "As 53%, Zn 47%; stretches Zn–As"}, {"frequency_cm-1": 208, "symmetry": "B1g", "allowed_in": "Raman", "gruneisen_parameter": 1.95, "slope_cm-1_per_GPa": 6.9, "kinetic_energy_and_motion": "As 51%, Zn 48%; stretches Zn–As"}, {"frequency_cm-1": 217, "symmetry": "Ag", "allowed_in": "Raman", "gruneisen_parameter": 1.9, "slope_cm-1_per_GPa": 7.0, "kinetic_energy_and_motion": "As 64%, Zn 36%; stretches Zn–As"}, {"frequency_cm-1": 225, "symmetry": "B2g", "allowed_in": "Raman", "gruneisen_parameter": 1.58, "slope_cm-1_per_GPa": 6.0, "kinetic_energy_and_motion": "As 59%, Zn 38%; stretches Zn–As"}, {"frequency_cm-1": 225, "symmetry": "B2g", "allowed_in": "Raman", "gruneisen_parameter": 1.55, "slope_cm-1_per_GPa": 6.0, "kinetic_energy_and_motion": "As 61%, Zn 36%; stretches Zn–As"}], "bulk_modulus_GPa": 59, "percent_change_of_axes_for_1_percent_of_volume": {"a": 0.43, "b": 0.31, "c": 0.26}}, "structure": {"cell": {"a": 10.032, "b": 4.246, "c": 10.874}, "sites": [["Ba", "4c", 0.247, 0.25, 0.3262], ["Zn", "4c", 0.048, 0.25, 0.6172], ["Zn", "4c", 0.099, 0.25, 0.0505], ["As", "4c", 0.3504, 0.25, 0.0399], ["As", "4c", 0.4788, 0.25, 0.6595]], "relaxed_in": "r²SCAN", "starting_structure": "a measured one from the Crystallography Open Database"}, "ground_state": {"method": "r²SCAN", "program": "dft", "energy_above_hull_meV_per_atom": 0, "magnetic_order": "none"}, "notes_on_the_results": {"notes": ["A separate calculation of its harmonic spectrum, by frozen waves, found no imaginary mode at its own wavevectors.", "The remaining notes are on the crystal's structure and ground state.", "Learned potentials relaxed some other structures of this formula and put them higher, and DFT didn't calculate them, so one may still be lower.", "At its size, the gap in r²SCAN is typically 20 to 40% too narrow, by our tests, and can be under half the real one."]}, "run_times": {"this_property": ["r²SCAN relaxation in a fixed cell, 6 runs (20 atoms, 84 k-points): from 21 s (2 steps) to 32 s (4 steps) on 16 vCPUs (AMD EPYC), summing to 2.5 min.", "r²SCAN DFPT Γ-point phonons with their ground state, 4 runs (20 atoms): from 84 s (84 k-points) to 16 min (350 k-points) on 16 vCPUs (Intel Xeon), summing to 34 min.", "Together these used 9.6 vCPU-hours."]}}